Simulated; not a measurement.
{"formula": "Sr2PbSnSe4", "space_group": "P2/m", "property": "orbital make-up of the electronic states", "method": {"name": "r²SCAN+rVV10, with Löwdin's projections of the states", "program": "our DFT code", "known_error": "In our tests on 61 crystals, our DFT code and VASP agreed within 0.05 eV on a centre and 1 point on a share nine times in ten, but another choice of orbitals often changes a share by 10 to 60% of itself, and typically moves a centre by 0.1 eV, or by 0.3 for an early metal's d and 0.7 for a metal's p."}, "notes": ["Our DFT code projects the states on free atoms' orbitals, made orthogonal by Löwdin's method, and our own script averages over energy, so counts and shares are approximate.", "A shell's centre is the mean energy of the middle 80% of its filled states, over all its element's atoms, and its marks are the means around their 10% and 90% points. Its count includes its share of the bonds, so a formally empty shell has one too.", "Energies are from the valence-band top, and states are counted down to −17 eV. A shell may have gaps between its marks, so its centre is a mean and needn't be a level. Weight in a distant band can pull a mark far out, and the centre too.", "The shares of the highest filled and the lowest empty state are means over any states that are degenerate with them. Those within 0.3 eV can differ, since a flatter band nearby can outweigh that state.", "The rest of the states lies in shells that aren't named, such as most elements' outer s, or in no orbital, as between the atoms. Most metals' empty p shells aren't projected on, so their neighbours' counts and shares take in part of that weight.", "The empty d shell of Sr is projected on for the shares, and not for the counts.", "The d shell of Sr is wide enough to take in part of the neighbours' states, so its weight in the filled states can be too high.", "These states are calculated without spin–orbit coupling, which would split Pb 6p, Se 4p and Sn 5p.", "The remaining notes are on the crystal's structure and ground state.", "Without spin–orbit coupling, the gap in r²SCAN+rVV10 of a compound of Pb, Bi or Po can be far wider than the real one, as it is in PbTe and Bi₂Te₃.", "With spin–orbit coupling a gap in r²SCAN+rVV10 is usually too narrow, so it needn't be nearer the real one than the gap without."], "structure": {"cell": {"a": 7.553, "b": 4.362, "c": 7.586, "beta": 109.39}, "sites": [["Sr", "1a", 0, 0, 0], ["Sr", "1e", 0.5, 0.5, 0], ["Pb", "1f", 0, 0.5, 0.5], ["Sn", "1g", 0.5, 0, 0.5], ["Se", "2m", 0.2522, 0, 0.7483], ["Se", "2n", 0.2539, 0.5, 0.2535]], "relaxed_in": "r²SCAN+rVV10", "starting_structure": "a calculated one from the Alexandria database"}, "values": {"filled_shells": {"Pb 6s": {"electrons_per_atom": 2.0, "centre_eV": -7.26, "lower_mark_eV": -9.1, "upper_mark_eV": -1.2}, "Pb 6p": {"electrons_per_atom": 1.6, "centre_eV": null, "lower_mark_eV": null, "upper_mark_eV": -2.1}, "Sn 5s": {"electrons_per_atom": 1.9, "centre_eV": -5.39, "lower_mark_eV": -7.7, "upper_mark_eV": -0.5}, "Sn 5p": {"electrons_per_atom": 1.6, "centre_eV": null, "lower_mark_eV": null, "upper_mark_eV": -2.2}, "Se 4p": {"electrons_per_atom": 5.0, "centre_eV": -2.17, "lower_mark_eV": -4.0, "upper_mark_eV": -0.9}}, "shares_within_0.3_eV_of_the_valence_band_top_percent": {"Se 4p": 66, "Sn 5s": 21, "Sr 4d": 6, "Pb 6s": 2, "Sn 5p": 1, "Pb 6p": 1, "the rest": 4}, "shares_within_0.3_eV_of_the_conduction_band_bottom_percent": {"Sn 5p": 34, "Pb 6p": 27, "Se 4p": 6, "Sr 4d": 3, "the rest": 30}, "shares_of_the_highest_filled_state_percent": {"Se 4p": 72, "Sn 5s": 21, "Pb 6s": 3, "the rest": 4}, "shares_of_the_lowest_empty_state_percent": {"Sn 5p": 34, "Pb 6p": 27, "Sr 4d": 2, "Se 4p": 1, "the rest": 36}}, "ground_state": {"method": "r²SCAN+rVV10", "program": "our DFT code", "energy_above_hull_meV_per_atom": 50, "magnetic_order": "none"}, "notes_on_the_results": {"notes": ["Part of Pb 6p lies far down, among the s bands, which pull its lower mark down to −11.9 eV, and can pull its centre too, which comes out at −3.86 eV, so neither is given as a value.", "Part of Sn 5p lies far down, among the s bands, which pull its lower mark down to −11.2 eV, and can pull its centre too, which comes out at −3.77 eV, so neither is given as a value."]}, "run_times": {"this_property": ["Our DFT code, r²SCAN+rVV10 single point with density of states, 2 runs (8 atoms, 96 k-points, 832-point k-mesh for the density of states): 20 to 35 s each on 16 vCPUs (Intel Xeon).", "Of these, the runs added for the analysis of the shells (methods run: r²SCAN+rVV10) used 9.3 vCPU-minutes.", "Of these, the runs added for the analysis of the band edges (methods run: r²SCAN+rVV10) used 5.3 vCPU-minutes.", "A calculation may also rest on runs that weren't added for it."]}}